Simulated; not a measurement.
{"formula": "V12WSi3", "space_group": "Pmmm", "property": "optical response and colour of a metal", "method": {"name": "r²SCAN", "program": "dft", "known_error": "In our tests on 21 metals, its reflectance near 633 nm missed the measured one by 4 percentage points in the median, but by 19 to 28 in copper, TiN and AuAl₂, and in an earlier test by 38 in VN."}, "notes": ["The spectrum is that of independent particles, without local fields or spin–orbit coupling. The free electrons' damping isn't calculated, but taken as 0.1 eV. The transitions between bands are smeared by 0.1 eV, and their lifetimes, which would smooth peaks and dips, are left out.", "A reflectance is a flat surface's at normal incidence, and the colour is that of its mirror reflection in daylight. They and ε are means over polarisations. The film is free-standing and has that mean ε, and the sunlight is AM1.5G. The sphere is far smaller than the wavelength, and a value for a range is a mean over photon energy.", "The lowest plasmon is taken as the first energy at which ε₁ rises through zero with an ε₂ under 2, or under 5 if that zero is sharp. The strongest peak of energy loss can lie far higher. Over 8 eV ε₁ often grazes zero, so the plasmon can be many eV wide, and another zero could have counted. Its energy hasn't been tested against measurement."], "values": {"unscreened_plasma_energy_of_free_electrons_eV": 2.06, "polarisation_of_plasmon_and_onset": "none, as they are those of the mean ε", "lowest_plasmon_eV": 21.55, "interband_onset_eV": null, "reflectance_percent": {"450 nm": 59, "550 nm": 59, "633 nm": 62, "650 nm": 62}, "permittivity_at_633_nm": {"ε1": -3.8, "ε2": 29}, "interband_ε2": {"0.5 eV": 134, "0.75 eV": 85, "1 eV": 66, "1.25 eV": 50, "1.5 eV": 39, "2 eV": 29, "3 eV": 20, "5 eV": 10}, "plasmonic_quality_−ε1/ε2_at_633_nm": 0.13, "colour_CIELAB": {"L*": 82, "a*": 1, "b*": 1, "C*": 2}, "sunlight_absorbed_by_an_opaque_piece_percent": 35, "daylight_through_a_10_nm_film_percent": 16, "width_of_hyperbolic_range_eV": 0.0, "absorption_of_a_small_sphere_in_water_um2_per_um3": {"400 to 700 nm": 11, "700 to 1350 nm": 3.3}, "mean_interband_ε2_from_800_to_2500_nm": 69}, "structure": {"cell": {"a": 4.693, "b": 4.745, "c": 9.418}, "sites": [["V", "2i", 0.2494, 0, 0], ["V", "2j", 0.2569, 0, 0.5], ["V", "2r", 0, 0.5, 0.1278], ["V", "2r", 0, 0.5, 0.3744], ["V", "4v", 0.5, 0.2512, 0.2546], ["W", "1f", 0.5, 0.5, 0], ["Si", "1h", 0.5, 0.5, 0.5], ["Si", "2q", 0, 0, 0.2523]], "relaxed_in": "r²SCAN", "starting_structure": "a guess, made by putting other elements into a structure that a learned potential had relaxed, and scaling its cell"}, "ground_state": {"method": "r²SCAN", "program": "dft", "energy_above_hull_meV_per_atom": 22, "magnetic_order": "none"}, "notes_on_the_results": {"notes": ["The free electrons' plasma energy is 2.06 eV (2.1 along a, 2.0 along b and 2.1 along c). With the transitions between bands, the lowest plasmon lies at 21.55 eV, where the mean ε₁ rises through zero and ε₂, with the free electrons' part, is 0.43.", "The mean ε₂ of the transitions between bands is already over 1 at 0.3 eV, the lowest energy that is looked at, so no onset is given. A clear window, in which it stays under 1 just above the plasmon, is looked for only where the plasmon lies under 5 eV.", "At 633 nm, depending on the polarisation, it reflects 62% along a, 60% along b and 64% along c, a contrast of 3 points by the unrounded values.", "The absorption of a small sphere of it in water has no strong, clear peak between 0.5 and 5 eV, but rises to 52 μm² per μm³ by 5 eV. The sphere's plasmon needs ε₁ near −3.5 and a small ε₂.", "From 0.85 eV to 1.03 eV, ε₁ is negative for one polarisation and positive for another, and that is the widest of several such stretches. But to count as hyperbolic it has to be larger in size than ε₂ in both, and no such range is 0.05 eV wide. Within that stretch it comes nearest at 0.96 eV, where ε is 4.2 + 70i along a, −7.0 + 66i along b and −6.9 + 69i along c."]}, "run_times": {"this_property": ["r²SCAN single point with independent-particle optics (16 atoms, 294 k-points, 147-point k-mesh for the optics, 223 bands, k·p interpolation between the k-points): 3.3 min on 4 vCPUs (Intel Xeon)."]}}